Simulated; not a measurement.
{"material": "amorphous Si₈₃Al₁₂Ta₅ oxide", "family": "silicate, aluminate and oxynitride glasses", "design": {"Al": 12, "Mg": 0, "Sr": 0, "La": 0, "Y": 0, "Sc": 0, "Ta": 5, "Ti": 0, "nitrogen": 0}, "nominal_atomic_percent": {"Si": 27.99, "Al": 4.05, "Ta": 1.69, "O": 66.27}, "method": "A learned potential (a NEP fitted to r²SCAN) cooled 16 melts of about 400 atoms from 4025 K at 7 K/ps in LAMMPS. Anions were kept from pairing in the melts, and any percentage of N in the name is of the anions. The densities and neighbours are the potential's, at 300 K, over the 16 that stayed amorphous. The mean coordination counts the anions around a cation, which lie within 2.4 Å of Al, 2.1 Å of Si and 2.6 Å of Ta. The neighbours are counted in the same way. The rest are means over small cells, which the potential quenched faster. r²SCAN in the DFT code relaxed the atoms without spin, in a cell whose volume the potential had set, and HSE06 was run on the result. A gap lies between a cell's highest filled and lowest empty levels at Γ, so tail and defect states count. The formation energy is from the elements' crystals and O₂ and N₂ molecules, with no correction. The quench is many orders of magnitude faster than any real melt's, and the glass has no hydrogen or pores, so a deposited film may be denser or lighter. This composition may crystallise or unmix when it is really melted.", "check_against_measurements": {"summary": "This method's density was compared with 56 measurements on bulk silicate, aluminate and oxynitride glasses, of which 23 were new after the potential's last refit. It was 4% low on average and 11% low at worst, in the only glass with Ta, and a change between two glasses was off by 3.7% (root mean square). Only one glass had Ti, and every one with nitrogen also had Mg, Sr, Sc, Y or La. The number density is the same quantity over the known mean mass, so it has the same errors. No deposited film was compared, and nor was any gap, formation energy or coordination number.", "properties": {"density": {"bar": "met", "least_change_taken_as_resolved": "8%"}, "number density": {"bar": "met", "least_change_taken_as_resolved": "8%"}}}, "density_g_per_cm3": {"mean": 2.452, "standard_error": 0.013}, "atoms_per_nm3": {"mean": 65.295, "standard_error": 0.347}, "mean_coordination": {"mean": 4.039, "standard_error": 0.005}, "formation_energy_ev_per_atom": {"mean": -2.916, "standard_error": 0.008}, "r2scan_gap_ev": {"mean": 4.216, "standard_error": 0.133}, "hse06_gap_ev": {"mean": 5.438, "standard_error": 0.135}, "each_glass_density_g_per_cm3": [2.548, 2.433, 2.483, 2.424, 2.34, 2.452, 2.414, 2.47, 2.481, 2.513, 2.391, 2.475, 2.44, 2.496, 2.384, 2.482], "neighbours": {"Al": {"O": {"number": 4.008, "distance_angstrom": 1.775}}, "Si": {"O": {"number": 4.0, "distance_angstrom": 1.625}}, "Ta": {"O": {"number": 4.759, "distance_angstrom": 1.937}}}, "small_cells": {"asked": 6, "relaxed": 6, "with_hse06": 6, "whose_relaxation_ended_early": 0, "with_crystalline_order": 0}, "run_times": ["a learned potential's quench at 7 K/ps in LAMMPS, 4 melts to a run, 4 runs (398 to 403 atoms): 5,399 to 5,579 s each on 4 vCPUs (AMD EPYC).", "a learned potential's quench of 6 small cells in LAMMPS (80 atoms): 323 s on 4 vCPUs (AMD EPYC).", "r²SCAN relaxation, 6 runs (80 atoms): 31 to 54 s each on 16 vCPUs (AMD EPYC).", "r²SCAN single point, 6 runs (80 atoms): 6 to 23 s each on 16 vCPUs (AMD EPYC, Intel Xeon).", "HSE06 single point, 6 runs (80 atoms): 21 to 24 s each on 16 vCPUs (AMD EPYC, Intel Xeon)."]}